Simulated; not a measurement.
{"formula": "Pt2ZrO6", "space_group": "P-31m", "property": "refractive index and optical absorption", "method": {"name": "r²SCAN by independent particles, moved to HSE06's gap, without excitons, local fields, phonons or spin–orbit coupling", "program": "dft", "known_error": "In our tests on 54 crystals with direct gaps over 1.2 eV, it missed the refractive index measured below the gap by 3% on average, while Abbe numbers were about a quarter too high, and absorption near the edge was often only half the measured."}, "notes": ["If p, d or f levels of Pt form a band edge, spin–orbit coupling mixes them, which can brighten a weak or forbidden transition, though not one that parity forbids, and can shrink the spread between polarisations.", "If this gap lies between the filled and the empty d levels of Pt, excitations within that shell can absorb light far below it.", "The onsets share the error of HSE06's gap. We have no test on such crystals, and in our tests on nine compounds of Pd, Pt or Ir without moments, none an oxide, fluoride or chloride, HSE06 missed the measured gap by 0.3 eV on average, either way.", "The remaining notes are on the crystal's structure and ground state.", "In our tests on compounds of Rh, Ir, Pd, Pt or Au with oxygen or a halogen, the gap in r²SCAN was typically 30 to 50% narrower than HSE06's, which may itself be too wide.", "With spin–orbit coupling a gap in r²SCAN is usually too narrow, so it needn't be nearer the real one than the gap without."], "caution": "Some of these results are doubtful; see the notes after them.", "structure": {"cell": {"a": 5.198, "c": 4.426}, "sites": [["Pt", "2c", "1/3", "2/3", 0], ["Zr", "1b", 0, 0, 0.5], ["O", "6k", 0.3406, 0, 0.2365]], "relaxed_in": "r²SCAN", "starting_structure": "a calculated one from the Alexandria database"}, "values": {"refractive_index_at_long_wavelengths": 2.51, "electronic_permittivity": 6.28, "refractive_index_at_589_nm": 2.63, "refractive_index_at_589_nm_by_polarisation": {"across c": 2.7, "along c": 2.51}, "birefringence_at_long_wavelengths": 0.172, "birefringence_at_589_nm": 0.19, "abbe_number": 15, "onset_of_direct_absorption_at_1_per_μm_eV": 3.32, "onset_above_band_gap_eV": 0.19, "onset_of_direct_absorption_at_10_per_μm_eV": 3.52, "direct_absorption_at_589_nm_per_μm": 0, "efficiency_of_an_ideal_solar_cell_0.5_μm_thick_by_direct_absorption_percent": 2.0}, "ground_state": {"method": "r²SCAN", "program": "dft", "energy_above_hull_meV_per_atom": 68, "magnetic_order": "none"}, "notes_on_the_results": {"notes": ["Every transition is moved up by 1.29 eV, which makes the least direct gap 3.25 eV, as in HSE06. The band gap in HSE06 is 3.13 eV, and without phonons nothing is absorbed between the two.", "The transition across r²SCAN's least direct gap, at Γ, is weak: its Kane energy 2|p|²/m is 0.14 eV, as a mean over polarisations (0.00 across c and 0.41 along c). Several states lie at each end, and the Kane energy is summed over those at one end. The first transition at that point whose mean Kane energy is 1 eV or more lies 2.05 eV higher.", "Some polarisation reaches 1 per μm at 3.25 eV, and at 3.44 eV all of them do, a spread of 0.19 eV. By axis, it is first reached at 3.44 eV across c and 3.25 eV along c.", "Up to 10 eV, the mean ε₂, smoothed by 0.1 eV, has peaks of 5.6 at 4.5 eV, 10 at 6.1 eV and 9.7 at 7.6 eV.", "Sunlight (AM1.5G) offers 1.2 mA/cm² above the band gap of 3.13 eV, of which a film 500 nm thick on a mirror, with no reflection at its front, absorbs 0.8 by direct transitions. With only the radiative loss of a perfect absorber with that gap, a film's efficiency would be 2.0%.", "Spin–orbit coupling, which is left out, narrows the least direct gap by 0.22 eV, and may move the onsets by as much."]}, "run_times": {"this_property": ["HSE06 single point with band energies (9 atoms, 96 k-points, bands at 2 k-points): 15 s on 16 vCPUs (AMD EPYC).", "r²SCAN single point with independent-particle optics (9 atoms, 162 k-points, 82 bands, k·p interpolation between the k-points): 34 s on 4 vCPUs (AMD EPYC).", "r²SCAN single point with independent-particle optics (9 atoms, 162 k-points, 1 k-point for the optics, 28 empty bands): 10 s on 4 vCPUs (AMD EPYC).", "Together these used 6.9 vCPU-minutes."]}}